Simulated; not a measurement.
{"formula": "ScPdPtGa", "space_group": "F-43m", "property": "orbital make-up of the electronic states", "method": {"name": "r²SCAN, with Löwdin's projections of the states", "program": "our DFT code", "known_error": "In our tests on 61 crystals, our DFT code and VASP agreed within 0.05 eV on a centre and 1 point on a share nine times in ten, but another choice of orbitals often changes a share by 10 to 60% of itself, and typically moves a centre by 0.1 eV, or by 0.3 for an early metal's d and 0.7 for a metal's p."}, "notes": ["Our DFT code projects the states on free atoms' orbitals, made orthogonal by Löwdin's method, and our own script averages over energy, so counts and shares are approximate.", "A shell's centre is the mean energy of the middle 80% of its filled states, over all its element's atoms, and its marks are the means around their 10% and 90% points. Its count includes its share of the bonds, so a formally empty shell has one too.", "Energies are from the Fermi level, and states are counted down to −12 eV, or −17 for Sc 3d, Ga 4s and Ga 4p. A shell may have gaps between its marks, so its centre is a mean and needn't be a level. Weight in a distant band can pull a mark far out, and the centre too.", "Densities of states are of both spins, and are converged to about 5%, except beside narrow peaks and in dips. Those at the Fermi level are averaged over about 0.1 eV, so beside a steep edge they take in its tail.", "The rest of the states lies in shells that aren't named, such as most elements' outer s, or in no orbital, as between the atoms. Most metals' empty p shells aren't projected on, so their neighbours' counts and shares take in part of that weight.", "The d shell of Sc is wide enough to take in part of the neighbours' states, so its weight in the filled states and at the Fermi level can be too high.", "These states are calculated without spin–orbit coupling, which would split Pt 5d."], "values": {"filled_shells": {"Sc 3d": {"electrons_per_atom": 1.8, "centre_eV": -3.07, "lower_mark_eV": -6.1, "upper_mark_eV": -0.4}, "Pd 4d": {"electrons_per_atom": 9.3, "centre_eV": -3.51, "lower_mark_eV": -5.1, "upper_mark_eV": -2.0}, "Pt 5d": {"electrons_per_atom": 9.0, "centre_eV": -3.78, "lower_mark_eV": -5.2, "upper_mark_eV": -2.2}, "Ga 4s": {"electrons_per_atom": 1.2, "centre_eV": -7.14, "lower_mark_eV": -8.9, "upper_mark_eV": -1.8}, "Ga 4p": {"electrons_per_atom": 2.4, "centre_eV": -3.61, "lower_mark_eV": -6.0, "upper_mark_eV": -0.5}}, "states_at_the_fermi_level_per_eV_per_atom": 0.45, "mean_states_per_eV_per_atom_in_ranges_from_the_fermi_level": {"−1.5 to 0 eV": 0.41, "−0.3 to 0 eV": 0.49, "0 to 0.3 eV": 0.44, "0 to 1.5 eV": 0.41}, "shares_at_the_fermi_level_percent": {"Sc 3d": 27, "Ga 4p": 26, "Pt 5d": 16, "Pd 4d": 15, "Ga 4s": 4, "the rest": 12}, "states_at_the_fermi_level_per_eV_per_atom_of_its_element": {"Sc 3d": 0.49, "Pd 4d": 0.27, "Pt 5d": 0.29, "Ga 4s": 0.067, "Ga 4p": 0.46}}, "structure": {"cell": {"a": 6.345}, "sites": [["Sc", "4a", 0, 0, 0], ["Pd", "4c", 0.25, 0.25, 0.25], ["Pt", "4d", 0.75, 0.75, 0.75], ["Ga", "4b", 0.5, 0.5, 0.5]], "relaxed_in": "r²SCAN", "starting_structure": "a calculated one from the Alexandria database"}, "ground_state": {"method": "r²SCAN", "program": "our DFT code", "energy_above_hull_meV_per_atom": 36, "magnetic_order": "none"}, "notes_on_the_results": {"notes": ["Within 1.5 eV of the Fermi level the density of states, per eV and atom and averaged over about 0.1 eV, is highest (0.63) at −0.75 eV. It stays above half of that from −1.03 to +1.23 eV. Within 1.5 eV of the Fermi level it is lowest (0.16) at −1.25 eV."]}, "run_times": {"this_property": ["Our DFT code, r²SCAN single point with density of states (4 atoms, 10×10×10 k-mesh, 18×18×18 k-mesh for the density of states): 18 s on 4 vCPUs (AMD EPYC)."]}}